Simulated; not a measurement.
{"formula": "Rb2AgInBr6", "space_group": "P2_1/c", "property": "electric field gradients and quadrupole couplings", "method": {"name": "r²SCAN+rVV10", "program": "dft", "known_error": "In our tests on 74 crystals, 83 quadrupole couplings of various elements lay typically 10% from the measured ones, and within 25% four times in five, though small ones can be far off."}, "notes": ["The gradients are for atoms at rest. Vzz is the tensor's principal value of largest size. A coupling is the size of eQVzz/h, for the isotope's tabulated quadrupole moment Q (Stone, IAEA, INDC(NDS)-0833, 2021). A site's number counts its element's sites in the structure's order.", "Spin–orbit coupling is left out, which can move the gradients at and beside In. In our tests it moved some heavy elements' by next to nothing, and Bi's in Bi₂Se₃ by over half.", "The remaining notes are on the crystal's structure and ground state.", "r²SCAN+rVV10 puts Cu's and Ag's filled d levels too high, so such a compound's gap is typically 1 to 2 eV too narrow, and can close."], "caution": "Some of these results are doubtful; see the notes after them.", "structure": {"cell": {"a": 7.506, "b": 7.692, "c": 13.2, "beta": 124.23}, "sites": [["Rb", "4e", 0.2305, 0.0598, 0.7498], ["Ag", "2a", 0, 0, 0], ["In", "2d", 0.5, 0, 0.5], ["Br", "4e", 0.1756, 0.1972, 0.468], ["Br", "4e", 0.2768, 0.7079, 0.4734], ["Br", "4e", 0.3174, -0.004, 0.2569]], "relaxed_in": "r²SCAN+rVV10", "starting_structure": "a calculated one from the Alexandria database"}, "values": {"sites": {"Rb": {"Vzz_1e21_V_per_m2": 1.59, "asymmetry": 0.44, "isotope": "87Rb", "quadrupole_coupling_size_MHz": 5.14, "highest_NQR_line_MHz": 2.65}, "Ag": {"Vzz_1e21_V_per_m2": 1.13, "asymmetry": 0.91}, "In": {"Vzz_1e21_V_per_m2": 1.05, "asymmetry": 0.47, "isotope": "115In", "quadrupole_coupling_size_MHz": 19.6, "highest_NQR_line_MHz": 3.21}, "Br1": {"Vzz_1e21_V_per_m2": 29.1, "asymmetry": 0.03, "Vzz_axis": "towards a neighbouring In", "isotope": "79Br", "quadrupole_coupling_size_MHz": 217, "highest_NQR_line_MHz": 108}, "Br2": {"Vzz_1e21_V_per_m2": 29.2, "asymmetry": 0.02, "Vzz_axis": "towards a neighbouring In", "isotope": "79Br", "quadrupole_coupling_size_MHz": 218, "highest_NQR_line_MHz": 109}, "Br3": {"Vzz_1e21_V_per_m2": 29.9, "asymmetry": 0.09, "Vzz_axis": "towards a neighbouring In", "isotope": "79Br", "quadrupole_coupling_size_MHz": 223, "highest_NQR_line_MHz": 112}}}, "ground_state": {"method": "r²SCAN+rVV10", "program": "dft", "energy_above_hull_meV_per_atom": 0, "magnetic_order": "none"}, "notes_on_the_results": {"notes": ["By Löwdin's projections, Br1's p orbital along the axis of Vzz holds 1.66 electrons, and the two across it 1.93 each on average; Br2's p orbital along the axis of Vzz holds 1.66 electrons, and the two across it 1.93 each on average; Br3's p orbital along the axis of Vzz holds 1.65 electrons, and the two across it 1.93 each on average. These counts move charge from anions to cations, so they compare only between sites with like neighbours, and to about 0.03 electron. In our tests such counts followed large changes of a gradient, but not always those of about 10%.", "Where the asymmetry is near 1, Vzz's sign and axis say little.", "The remaining notes are on the crystal's structure and ground state.", "Learned potentials relaxed some other structures of this formula and put them higher, and DFT didn't calculate them, so one may still be lower."]}, "run_times": {"this_property": ["r²SCAN+rVV10 single point with electric field gradients (20 atoms, 75 k-points): 11 s on 16 vCPUs (AMD EPYC).", "r²SCAN+rVV10 single point (20 atoms, 75 k-points): 26 s on 16 vCPUs (Intel Xeon).", "Together these used 9.9 vCPU-minutes."]}}